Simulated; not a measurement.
{"formula": "CdSnSbP", "space_group": "Cc", "property": "point defect", "of": {"defect": "P on Sb's site"}, "method": {"name": "HSE06 supercell at one k-point, with the atoms held where r²SCAN+rVV10 left them after a search in PBEsol, and corrected for its size", "program": "VASP 6.6.1, with our DFT code for the band gap and the permittivities, and pydefect 0.10.1 for the correction", "known_error": "This sort of defect wasn't checked systematically, but donors' levels deeper than 0.1 eV were 0.3 eV from measured ones on average, and anion vacancies' 0.5 eV."}, "notes": ["An electron that might trap itself beside it wasn't sought. Only the nearest neighbours are listed, so longer bonds may be left out."], "caution": "Some of these results are doubtful; see the notes after them.", "values": {"host_band_gap_eV": 0.59, "stable_charges": [0], "transition_levels": []}, "structure": {"cell": {"a": 8.801, "b": 8.81, "c": 7.432, "beta": 125.24}, "sites": [["Cd", "4a", 0, 0.1485, 0], ["Sn", "4a", 0.0355, 0.3877, 0.5012], ["Sb", "4a", 0.1457, 0.121, 0.7504], ["P", "4a", 0.1446, 0.3806, 0.251]], "relaxed_in": "r²SCAN+rVV10", "starting_structure": "a calculated one from the Open Quantum Materials Database"}, "ground_state": {"method": "r²SCAN+rVV10", "program": "our DFT code", "energy_above_hull_meV_per_atom": 20, "magnetic_order": "none"}, "notes_on_the_results": {"notes": ["Charges from +2 to −2 were calculated, in a supercell of 48 atoms whose images lie 11.5 Å apart. There, at one mean-value k-point, away from Γ, VASP relaxed 18 defect structures with PBEsol, and then, with r²SCAN+rVV10, the best at each charge that the defect held. A relaxation stops, often at its first step in the second functional, once it is predicted to gain under 4 meV more in the first or 8 meV in the second, and that gain is counted. One that runs out of steps may have up to 50 meV left. The size correction (after Kumagai and Oba) uses a static permittivity of 13.7 to 14.7 by axis, from our DFT code's perturbation theory with r²SCAN. That functional gives this crystal a direct gap of only 0.31 eV, so the permittivity is a rough one, from a coarse k-mesh that avoids the points of high symmetry.", "VASP then ran HSE06 on one of the defect's structures and on the perfect cell, with the atoms held. Those are the states that were stable in r²SCAN or might become so, and the hybrid hasn't tested any other charge. The valence-band top is the perfect cell's highest level, moved by r²SCAN's step from its k-point to the true top, and the gap of 0.6 eV is HSE06's by our DFT code. These values leave out spin–orbit coupling, which narrows the ground state's gap by 0.07 eV.", "The defect is neutral at every Fermi level, with no level found in the gap. No positive state was found to be stable in the gap. No negative state was found to be stable in the gap.", "Counting from the valence-band top, the study from r²SCAN+rVV10's energies, in the same gap, has no level in the gap.", "At a charge of 0, it has 2 Sn at 2.58 Å and 2 Cd at 2.62 Å, where Sb had 2 Sn at 2.80 Å and 2 Cd at 2.82 Å.", "The remaining notes are on the crystal's structure and ground state.", "In r²SCAN+rVV10, a gap as narrow as this crystal's is often half the real one, or less."]}, "run_times": {"this_property": ["Our DFT code, r²SCAN single point, 2 runs (8 atoms): 9 s (36 k-points) and 16 s (180 k-points) on 4 vCPUs (Intel Xeon 6975P-C).", "Our DFT code, r²SCAN single point with band energies, 5 runs (8 atoms): from 8 s (100 k-points, bands at 1 k-point) to 52 s (100 k-points, bands at 177 k-points) on 4 vCPUs, summing to 1.8 min.", "Our DFT code, HSE06 single point with band energies (8 atoms, 75 k-points, bands at 4 k-points): 2.3 min on 16 vCPUs (AMD EPYC).", "Our DFT code, r²SCAN DFPT permittivity and Born charges with their ground state (8 atoms, 32 k-points): 2.9 min on 4 vCPUs (AMD EPYC 9R45).", "Our DFT code, r²SCAN DFPT Γ-point phonons with their ground state (8 atoms, 32 k-points): 21 min on 4 vCPUs (AMD EPYC 9R45).", "pydefect, finite-size charge corrections, 17 runs: 2 to 3 s each on 4 vCPUs (AMD EPYC), summing to 41 s.", "Its runs, timed or not, include those on the perfect crystal, and the semilocal search for the defect's structures."]}}